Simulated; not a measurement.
{"formula": "Ba2GeTe5", "space_group": "Pnma", "property": "electric field gradients and quadrupole couplings", "method": {"name": "r²SCAN+rVV10", "program": "dft", "known_error": "In our tests on 74 crystals, 83 quadrupole couplings of various elements lay typically 10% from the measured ones, and within 25% four times in five, though small ones can be far off."}, "notes": ["The gradients are for atoms at rest. Vzz is the tensor's principal value of largest size. A coupling is the size of eQVzz/h, for the isotope's tabulated quadrupole moment Q (Stone, IAEA, INDC(NDS)-0833, 2021). A site's number counts its element's sites in the structure's order.", "Spin–orbit coupling is left out, which can move the gradients at and beside Te. In our tests it moved some heavy elements' by next to nothing, and Bi's in Bi₂Se₃ by over half."], "caution": "Some of these results are doubtful; see the notes after them.", "values": {"sites": {"Ba": {"Vzz_1e21_V_per_m2": -2.34, "asymmetry": 0.97, "Vzz_axis": "along b (towards a neighbouring Te)", "isotope": "137Ba", "quadrupole_coupling_size_MHz": 13.4, "highest_NQR_line_MHz": 7.66}, "Ge": {"Vzz_1e21_V_per_m2": -6.1, "asymmetry": 0.4, "isotope": "73Ge", "quadrupole_coupling_size_MHz": 28.9, "highest_NQR_line_MHz": 4.76}, "Te1": {"Vzz_1e21_V_per_m2": -58.7, "asymmetry": 0.4}, "Te2": {"Vzz_1e21_V_per_m2": 60.9, "asymmetry": 0.01}, "Te3": {"Vzz_1e21_V_per_m2": 72.0, "asymmetry": 0.06}}}, "structure": {"cell": {"a": 6.809, "b": 23.902, "c": 6.974}, "sites": [["Ba", "8d", 0.007, 0.101, 0.0128], ["Ge", "4c", 0.3991, 0.25, 0.0966], ["Te", "4c", 0.0085, 0.25, 0.0393], ["Te", "8d", 0.0086, 0.1519, 0.5189], ["Te", "8d", 0.1449, 0.0037, 0.6429]], "relaxed_in": "r²SCAN+rVV10", "starting_structure": "a guess, made by putting other elements into another crystal's structure, and relaxing or resizing it with learned potentials"}, "ground_state": {"method": "r²SCAN+rVV10", "program": "dft", "energy_above_hull_meV_per_atom": 0, "magnetic_order": "none"}, "notes_on_the_results": {"notes": ["At Ge, Te1, Te2 and Te3, a coarser mesh of k-points may change the gradient by up to a quarter, or by 0.04 × 10²¹ V/m² where it is small.", "Where the asymmetry is near 1, Vzz's sign and axis say little.", "The remaining notes are on the crystal's structure and ground state.", "The ground state's bands, in r²SCAN+rVV10, touch or overlap only slightly, and that functional can close a real gap."]}, "run_times": {"this_property": ["r²SCAN+rVV10 single point with electric field gradients, 2 runs (32 atoms): 61 s (50 k-points) and 81 s (112 k-points) on 16 vCPUs (AMD EPYC)."]}}